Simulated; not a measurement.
{"formula": "Sc3Hf3TaN8", "space_group": "R-3m", "property": "Bader charges", "method": {"name": "r²SCAN, with Bader's analysis of the density", "program": "our DFT code", "known_error": "In our tests on over 100 crystals, our DFT code's and VASP's mean charges of an element differed by 0.01 e in the median, and by about 0.3 e at most, in perchlorates, where our DFT code's match a calculation with all the electrons."}, "notes": ["Sites are numbered by element in the order of the structure's list, and are given only where an element's atoms differ by 0.05 e or more.", "A Bader charge is not an oxidation state: in a salt it's usually smaller, and in an alloy it also counts how the atoms share the space.", "Our own script averages the atoms' charges, and gives any maximum of the density on a bond between two like atoms of a non-metal or metalloid to those atoms.", "Electrons between the atoms, as in an electride, count as an atom's unless the density has a maximum there.", "The values leave out spin–orbit coupling."], "structure": {"cell": {"a": 6.332, "c": 15.565}, "sites": [["Sc", "9d", 0.5, 0, 0.5], ["Hf", "9e", 0.5, 0, 0], ["Ta", "3a", 0, 0, 0], ["N", "6c", 0, 0, 0.2514], ["N", "18h", 0.1582, 0.8418, 0.0766]], "relaxed_in": "r²SCAN", "starting_structure": "a calculated one from the Alexandria database"}, "values": {"mean_charges_e": {"Sc": 1.83, "Hf": 2.26, "Ta": 2.5, "N": -1.85}, "charges_of_unlike_sites_e": {"N1": -1.95, "N2": -1.81}, "mean_basin_volumes_Å3": {"Sc": 9.0, "Hf": 10.8, "Ta": 9.5, "N": 13.9}}, "ground_state": {"method": "r²SCAN", "program": "our DFT code", "energy_above_hull_meV_per_atom": 44, "magnetic_order": "none"}, "run_times": {"this_property": ["Our DFT code, r²SCAN single point with Bader charges (15 atoms, 8×8×8 k-mesh): 36 s on 4 vCPUs (AMD EPYC)."]}}